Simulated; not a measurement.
{"formula": "Tl2Mn2TiTe6", "space_group": "C2/m", "property": "relaxed structure and formation energy", "method": {"name": "r²SCAN+rVV10", "program": "our DFT code"}, "notes": ["A learned potential took the relaxation's first steps, and DFT finished it. No distortion of lower symmetry was looked for, except any that an order of spins or orbitals brings, so the crystal may be unstable against one.", "The values with spin–orbit coupling rest on a further run, with no atom moved and the spins started along c. All the others leave it out. In our tests on six compounds, our DFT code and VASP differed by 0.01 eV per atom on average in the coupling's effect on the formation energy.", "The hull is built from a list of measured and predicted phases of these elements, in the same method. Most of those were relaxed by a learned potential and then loosely by DFT, which in a few left the potential's cell as it was.", "In our tests the cohesive energies of 22 transition metals missed by 0.4 eV per atom on average, and a compound carries its elements' errors in proportion.", "Without spin–orbit coupling, which lowers free atoms of Tl, Pb, Bi and Po, the cohesive energy is too high.", "The states at the Fermi level are averaged over about 0.1 eV.", "A label such as Te1 counts that element's sites, in the structure's order.", "Our list of phases has no other structure of this formula, so none was compared.", "r²SCAN+rVV10 can give a metal moments that are too large, or that the real one lacks, and can choose the wrong order."], "structure": {"cell": {"a": 6.995, "b": 12.016, "c": 8.19, "beta": 106.33}, "sites": [["Tl", "4g", 0, 0.1623, 0], ["Mn", "4h", 0, 0.3275, 0.5], ["Ti", "2c", 0, 0, 0.5], ["Te", "4i", 0.2713, 0, 0.3058], ["Te", "8j", 0.2344, 0.1632, 0.7017]], "relaxed_in": "r²SCAN+rVV10", "before_relaxation": {"source": "a calculated one from the Alexandria database", "space_group": "C2/m", "cell": {"a": 6.952, "b": 11.917, "c": 8.507, "beta": 105.34}, "sites": [["Tl", "4g", 0, 0.1624, 0], ["Mn", "4h", 0, 0.3292, 0.5], ["Ti", "2c", 0, 0, 0.5], ["Te", "4i", 0.277, 0, 0.3117], ["Te", "8j", 0.2313, 0.1662, 0.6932]]}}, "values": {"formation_energy_eV_per_atom": -0.497, "energy_above_hull_meV_per_atom": 47, "cohesive_energy_eV_per_atom": 3.37, "band_gap_eV": 0.0, "states_at_fermi_level_per_eV_per_atom": 0.42, "unenhanced_sommerfeld_coefficient_mJ_per_K2_per_mol_of_atoms": 1.0, "density_g_per_cm3": 6.7, "volume_Å3_per_atom": 30.03, "magnetic_order": "ferromagnetic", "kind_of_order_is_decided_in_this_method": true, "net_moment_μB_per_formula_unit": 8.16, "formation_energy_with_spin_orbit_eV_per_atom": -0.479, "band_gap_with_spin_orbit_eV": 0.0, "states_at_fermi_level_with_spin_orbit_per_eV_per_atom": 0.43, "dimensions_of_bonding": 3, "is_polar": false, "nearest_neighbours_Å": {"Ti–Te": 2.78, "Mn–Te": 2.79, "Tl–Te": 3.3}, "neighbours": {"Tl": "6 Te (2 at 3.30, 2 at 3.32 and 2 at 3.36 Å)", "Mn": "6 Te (2 at 2.79, 2 at 2.81 and 2 at 2.82 Å) [MnTe₆ octahedron, angles 85 to 93°]", "Ti": "6 Te (4 at 2.78 and 2 at 2.80 Å) [TiTe₆ octahedron]", "Te1": "1 Ti at 2.80 Å, 2 Mn at 2.82 Å and 2 Tl at 3.32 Å", "Te2": "1 Ti at 2.78 Å, 2 Mn at 2.79 and 2.81 Å and 2 Tl at 3.30 and 3.36 Å"}, "shortest_distances_of_other_pairs_Å": {"Tl–Tl": 3.9, "Mn–Ti": 3.94, "Mn–Mn": 3.96}, "lowest_mixture_of_other_formulas": [{"formula": "TlMnTe2", "space_group": "R-3m", "share_of_atoms": 0.727, "formation_energy_eV_per_atom": -0.436, "structure_is_from": "Alexandria"}, {"formula": "TiTe2", "space_group": "P-3m1", "share_of_atoms": 0.273, "formation_energy_eV_per_atom": -0.83, "structure_is_from": "the Materials Project"}], "energy_above_that_mixture_meV_per_atom": 47}, "notes_on_the_results": {"notes": ["Through its 6 Te, Tl shares edges with 3 Tl, 4 Mn and 2 Ti, and corners with 4 Mn and 2 Ti. Through its 6 Te, Mn shares edges with 4 Tl, 3 Mn and 3 Ti, and corners with 4 Tl. Through its 6 Te, Ti shares edges with 4 Tl and 6 Mn, and corners with 4 Tl.", "The formation energy is relative to hcp Tl, antiferromagnetic δ-Mn (lower in r²SCAN+rVV10 than its usual form), ω-Ti (lower in r²SCAN+rVV10 than its usual form) and trigonal Te."], "on_the_method": {"known_error": "On compounds with a large volume per atom in our tests, it missed measured formation enthalpies by 0.06 eV per atom and volumes by 1.7% on average. Its competing phases and elements may have used any of our builds. Put on one zero, their energies agreed within 0.13 meV per atom in nine of ten, but about one magnetic run in fifty ended in another state."}}, "run_times": {"relaxation_and_ground_state": ["The learned potential PET-OMat, first guess at the structure, which DFT may not use (11 atoms): 12 s on 4 vCPUs (AMD EPYC).", "Our DFT code, r²SCAN+rVV10 single point (11 atoms, 30 k-points, spin-polarised): 21 s on 4 vCPUs (Intel Xeon).", "Our DFT code, r²SCAN+rVV10 single point, 19 runs (spin-polarised, light settings): from 11 s (11 atoms, 96 k-points) to 69 s (44 atoms, 25 k-points) on 16 vCPUs (Intel Xeon), summing to 9.1 min.", "Our DFT code, r²SCAN+rVV10 relaxation, 9 runs (spin-polarised): from 30 s (11 atoms, 135 k-points, 7 steps) to 2.9 min (44 atoms, 72 k-points, 6 steps) on 16 vCPUs, summing to 16 min.", "Our DFT code, r²SCAN+rVV10 single point with band energies (11 atoms, 288 k-points, bands at 217 k-points, spin-polarised): 69 s on 16 vCPUs (Intel Xeon).", "Our DFT code, r²SCAN+rVV10 single point with density of states (11 atoms, 63 k-points, 504-point k-mesh for the density of states, spin-polarised): 25 s on 16 vCPUs (Intel Xeon).", "Our DFT code, r²SCAN+rVV10+SOC single point with density of states (11 atoms, 63 k-points, 504-point k-mesh for the density of states): 4.5 min on 16 vCPUs (Intel Xeon).", "Together these used 8.3 vCPU-hours."]}}